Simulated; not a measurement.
{"formula": "MgNi2Ga", "space_group": "Fm-3m", "property": "orbital make-up of the electronic states", "method": {"name": "r²SCAN, with Löwdin's projections of the states", "program": "our DFT code", "known_error": "In our tests on 61 crystals, our DFT code and VASP agreed within 0.05 eV on a centre and 1 point on a share nine times in ten, but another choice of orbitals often changes a share by 10 to 60% of itself, and typically moves a centre by 0.1 eV, or by 0.3 for an early metal's d and 0.7 for a metal's p."}, "notes": ["Our DFT code projects the states on free atoms' orbitals, made orthogonal by Löwdin's method, and our own script averages over energy, so counts and shares are approximate.", "A shell's centre is the mean energy of the middle 80% of its filled states, over all its element's atoms, and its marks are the means around their 10% and 90% points. Its count includes its share of the bonds, so a formally empty shell has one too.", "Energies are from the Fermi level, and states are counted down to −12 eV, or −17 for Ga 4s and Ga 4p. A shell may have gaps between its marks, so its centre is a mean and needn't be a level. Weight in a distant band can pull a mark far out, and the centre too.", "Densities of states are of both spins, and are converged to about 5%, except beside narrow peaks and in dips. Those at the Fermi level are averaged over about 0.1 eV, so beside a steep edge they take in its tail.", "The rest of the states lies in shells that aren't named, such as most elements' outer s, or in no orbital, as between the atoms. Most metals' empty p shells aren't projected on, so their neighbours' counts and shares take in part of that weight."], "values": {"filled_shells": {"Ni 3d": {"electrons_per_atom": 9.0, "centre_eV": -1.93, "lower_mark_eV": -3.3, "upper_mark_eV": -1.0}, "Ga 4s": {"electrons_per_atom": 1.4, "centre_eV": -7.44, "lower_mark_eV": -9.4, "upper_mark_eV": -3.8}, "Ga 4p": {"electrons_per_atom": 3.0, "centre_eV": -3.71, "lower_mark_eV": -6.3, "upper_mark_eV": -1.1}}, "states_at_the_fermi_level_per_eV_per_atom": 0.56, "mean_states_per_eV_per_atom_in_ranges_from_the_fermi_level": {"−1.5 to 0 eV": 0.97, "−0.3 to 0 eV": 0.78, "0 to 0.3 eV": 0.48, "0 to 1.5 eV": 0.34}, "shares_at_the_fermi_level_percent": {"Ni 3d": 65, "Ga 4p": 20, "Ga 4s": 3, "the rest": 12}, "states_at_the_fermi_level_per_eV_per_atom_of_its_element": {"Ni 3d": 0.73, "Ga 4s": 0.059, "Ga 4p": 0.45}}, "structure": {"cell": {"a": 5.85}, "sites": [["Mg", "4a", 0, 0, 0], ["Ni", "8c", 0.25, 0.25, 0.25], ["Ga", "4b", 0.5, 0.5, 0.5]], "relaxed_in": "r²SCAN", "starting_structure": "a calculated one from the Open Quantum Materials Database"}, "ground_state": {"method": "r²SCAN", "program": "our DFT code", "energy_above_hull_meV_per_atom": 42, "magnetic_order": "none"}, "notes_on_the_results": {"notes": ["Within 1.5 eV of the Fermi level the density of states, per eV and atom and averaged over about 0.1 eV, is highest (3.83) at the lower end of that range. Within 1.5 eV of the Fermi level it is lowest (0.22) at the upper end of that range."]}, "run_times": {"this_property": ["Our DFT code, r²SCAN single point with density of states (4 atoms, 11×11×11 k-mesh, 19×19×19 k-mesh for the density of states): 11 s on 4 vCPUs (AMD EPYC)."]}}